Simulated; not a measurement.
{"formula": "Dy2O3", "space_group": "Ia-3", "property": "an insulator's optical gap, which is its quasiparticle gap less the exciton's binding", "method": {"name": "G₀W₀ with the Bethe–Salpeter equation, starting from the crystal as relaxed in r²SCAN", "program": "dft", "as_run": ["Optical gap by G₀W₀ and the Bethe–Salpeter equation, in the DFT code, from r²SCAN's states on its structure from r²SCAN. Spin–orbit coupling, phonons and the ions' screening are left out."], "by_quantity": ["optical gap: G₀W₀ and the Bethe–Salpeter equation, for the lowest exciton, which may be dark or indirect"], "in_general": "The lowest singlet exciton's binding energy is taken off G₀W₀'s gap from r²SCAN, which copper can make 1 eV too low. Spin–orbit coupling, phonons and the ions' screening are left out. The result missed 45 measured optical gaps above 3 eV by 0.4 eV on average, against HSE06's 0.8. It was 0.3 eV too high in d⁰ and f⁰ oxides under 5 eV, probably partly because our basis is incomplete, and averaged 0.3 too low above 5 eV. The DFT code calculates the quasiparticle levels and solves the equation. Our own scripts extrapolate both in k-points and basis, subtract the binding from the gap, and use the Wannier–Mott formula for an exciton that is too wide.", "caveats": ["No parameter was fitted to measurement, but r²SCAN is G₀W₀'s usual start here because it came nearest to measured gaps in tests, which may have included this crystal.", "Our PAW files hold the 4f electrons of Dy in the core, as those of a trivalent ion, so its 4f moments and levels are left out unless a method treats that shell by name."]}, "notes": ["Optical gap by G₀W₀ and the Bethe–Salpeter equation, in the DFT code, from r²SCAN's states on its structure from r²SCAN. Spin–orbit coupling, phonons and the ions' screening are left out.", "The 4f electrons of Dy are held in the core, so this is the gap between the other bands, and any 4f level inside it is missed. There is no harder PAW file with that core, so every run has the usual one for Dy."], "structure": {"cell": {"a": 10.598}, "sites": [["Dy", "8a", 0, 0, 0], ["Dy", "24d", 0.2825, 0, 0.25], ["O", "48e", 0.0986, 0.141, 0.6295]], "relaxed_in": "r²SCAN", "starting_structure": "a calculated one from the Materials Project"}, "values": {"optical_gap_by_G₀W₀_and_the_Bethe–Salpeter_equation_in_eV": 5.66, "energy_of_the_lowest_direct_exciton_by_G₀W₀_and_the_Bethe–Salpeter_equation_in_eV": 5.69, "excess_of_the_least_direct_gap_over_the_band_gap_by_G₀W₀_before_the_exciton_in_eV": 0.03, "binding_energy_of_the_exciton_that_the_optical_gap_counts_in_eV": 0.41, "band_gap_by_G₀W₀_before_the_exciton_in_eV": 6.07, "is_found_to_have_a_dark_or_weak_lowest_exciton_with_no_bright_line_within_0.4_eV_(counted_as_no_if_its_brightness_isn't_calculated)": false}, "notes_on_the_results": {"notes": ["Band gap by G₀W₀: 6.07 eV, indirect, from a point near k = (0.5, 0, 0) to Γ. At their nearest, the two edges' k-points lie 0.30 Å⁻¹ apart. The least direct gap is 6.10 eV, at Γ. Other k-points, in another valley or along a flat band, lie so near an edge in energy that whether the gap is direct is too close to tell. Taken at face value, the valence band is 0.03 eV lower at Γ than at a point near k = (0.5, 0, 0). Here k is in the reciprocal axes of the conventional cell.", "On r²SCAN's bands, all moved by one shift, the equation binds the lowest singlet exciton by 0.43 eV below the least direct gap, with an electronic permittivity of 3.54 in the random-phase approximation, after numerical corrections to the 0.47 and 0.42 eV that meshes of 27 and 64 k-points give. On G₀W₀'s own levels, by a run on a coarse mesh, that becomes 0.41 eV.", "The lowest singlet (3 states alike) is bright.", "Optical gap: 5.66 eV, with a numerical error of about 0.10 eV. The binding energy is taken off the band gap, which lies a little under the least direct one."], "on_the_method": {"uncertainty_of_the_calculation": {"optical gap": "0.1 eV"}}}, "run_times": {"this_calculation": ["G₀W₀@r²SCAN quasiparticle energies with their ground state, 3 runs (40 atoms): from 35 s (1 k-point, 1,511 bands, 100 eV screening cutoff) to 87 s (2 k-points, 1,511 bands, 100 eV screening cutoff) on 4 vCPUs (AMD EPYC), summing to 3.3 min.", "G₀W₀@r²SCAN quasiparticle energies with their ground state, 2 runs (40 atoms): 40 s (1 k-point, 3,024 bands, 165 eV screening cutoff) and 51 s (2×2×2 k-mesh, 1,511 bands, 100 eV screening cutoff) on 16 vCPUs (AMD EPYC).", "G₀W₀@r²SCAN quasiparticle energies with their ground state (40 atoms, 1 k-point, 5,826 bands, 260 eV screening cutoff): 1.7 min on 60 vCPUs (AMD EPYC).", "r²SCAN single point with band energies, 2 runs (40 atoms, 4×4×4 k-mesh): 7 s (bands at 4 k-points) and 17 s (bands at 53 k-points) on 16 vCPUs (AMD EPYC).", "r²SCAN DFPT permittivity and Born charges with their ground state (40 atoms, 3×3×3 k-mesh): 72 s on 16 vCPUs (AMD EPYC).", "BSE@r²SCAN singlet and triplet excitons with their ground state and RPA screening, 5 runs (40 atoms): from 39 s (2×2×2 k-mesh, 55 valence and 10 conduction bands, 478 empty bands in the screening, 50 eV screening cutoff) to 6.5 min (4×4×4 k-mesh, 55 valence and 10 conduction bands, 478 empty bands in the screening, 50 eV screening cutoff) on 16 vCPUs (AMD EPYC), summing to 14 min.", "BSE@G₀W₀@r²SCAN singlet exciton with its quasiparticle energies and ground state (40 atoms, 3×3×3 k-mesh, 55 valence and 10 conduction bands, 1,351 empty bands in the screening, 100 eV screening cutoff): 25 min on 16 vCPUs (AMD EPYC).", "Together these used 13 vCPU-hours."]}}